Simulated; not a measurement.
{"formula": "K2TaF8", "space_group": "P-1", "property": "relaxed structure and formation energy", "method": {"name": "r²SCAN", "program": "dft", "known_error": "On oxides and halides in our tests, it missed measured formation enthalpies by 0.07 eV per atom and volumes by 1% on average. Its competing phases and elements may have used any of our builds. Put on one zero, their energies agreed within 0.13 meV per atom in nine of ten, but about one magnetic run in fifty ended in another state."}, "notes": ["DFT took every step of the relaxation. No distortion of lower symmetry was looked for, except any that an order of spins or orbitals brings, so the crystal may be unstable against one.", "The values with spin–orbit coupling rest on a further run, with no atom moved and the spins started along c. All the others leave it out.", "The hull is built from a list of measured and predicted phases of these elements, in the same method. Most of those were relaxed by a learned potential and then loosely by DFT, which in a few left the potential's cell as it was.", "In our tests the cohesive energies of 22 transition metals missed by 0.4 eV per atom on average, and a compound carries its elements' errors in proportion.", "A label such as F1 counts that element's sites, in the structure's order.", "The formation energy is relative to bcc K, bcc Ta and F₂ molecules.", "Our list of phases has no other structure of this formula, so none was compared.", "Where the moments lie on non-metals, the gap in r²SCAN can be far narrower than a hybrid functional's.", "r²SCAN can choose the wrong magnetic order, or give one to a crystal that really has none."], "caution": "Some of these results are doubtful; see the notes after them.", "values": {"formation_energy_eV_per_atom": -3.079, "energy_above_hull_meV_per_atom": 82, "cohesive_energy_eV_per_atom": 4.6, "band_gap_eV": 2.43, "gap_is_direct": true, "least_direct_gap_eV": 2.43, "density_g_per_cm3": 3.25, "volume_Å3_per_atom": 19.12, "magnetic_order": "ferromagnetic", "kind_of_order_is_decided_in_this_method": false, "net_moment_μB_per_formula_unit": 1.0, "formation_energy_with_spin_orbit_eV_per_atom": -3.078, "band_gap_with_spin_orbit_eV": 2.43, "dimensions_of_bonding": 3, "is_polar": false, "nearest_neighbours_Å": {"Ta–F": 1.9, "F–F": 1.98, "K–F": 2.6}, "neighbours": {"K": "8 F (7 at 2.60 to 2.86 and 1 at 3.35 Å) [1 more F at 3.49 Å]", "Ta": "6 F (4 at 1.90 and 2 at 1.91 Å) [TaF₆ octahedron]", "F1": "1 Ta at 1.90 Å and 1 K at 2.68 Å", "F2": "1 F at 1.98 Å and 3 K (1 at 2.60, 1 at 2.63 and 1 at 2.75 Å)", "F3": "1 Ta at 1.91 Å and 2 K at 2.80 and 2.86 Å", "F4": "1 Ta at 1.90 Å and 2 K at 2.70 and 3.35 Å"}, "shortest_distances_of_other_pairs_Å": {"K–Ta": 3.94, "K–K": 3.99}, "lowest_mixture_of_other_formulas": [{"formula": "K2TaF7", "space_group": "P2_1/c", "share_of_atoms": 0.909, "formation_energy_eV_per_atom": -3.473, "structure_is_from": "the Materials Project"}, {"formula": "F2", "space_group": "C2/c", "share_of_atoms": 0.091, "formation_energy_eV_per_atom": -0.048, "structure_is_from": "the Materials Project"}], "energy_above_that_mixture_meV_per_atom": 82, "lower_form_from_a_second_start": {"space_group": "P-1", "cell": {"a": 4.867, "b": 4.917, "c": 7.8, "alpha": 73.86, "beta": 70.55, "gamma": 81.27}, "sites": [["K", "2i", 0.6247, 0.6527, 0.6643], ["Ta", "1a", 0, 0, 0], ["F", "2i", 0.053, 0.253, 0.1291], ["F", "2i", 0.1559, 0.8462, 0.4745], ["F", "2i", 0.3373, 0.7681, 0.0355], ["F", "2i", 0.2378, 0.2126, 0.765]]}}, "structure": {"cell": {"a": 4.694, "b": 5.44, "c": 8.542, "alpha": 85.89, "beta": 75.65, "gamma": 85.3}, "sites": [["K", "2i", 0.5625, 0.5439, 0.7186], ["Ta", "1a", 0, 0, 0], ["F", "2i", 0.135, 0.154, 0.1586], ["F", "2i", 0.1201, 0.4439, 0.5777], ["F", "2i", 0.2336, 0.7022, 0.0272], ["F", "2i", 0.319, 0.1145, 0.8334]], "relaxed_in": "r²SCAN", "before_relaxation": {"source": "a calculated one from the Alexandria database", "space_group": "P-1", "cell": {"a": 4.823, "b": 6.06, "c": 9.346, "alpha": 73.59, "beta": 80.83, "gamma": 67.44}, "sites": [["K", "2i", 0.2778, 0.5284, 0.6924], ["Ta", "1a", 0, 0, 0], ["F", "2i", 0.0472, 0.1804, 0.1291], ["F", "2i", 0.1981, 0.4007, 0.4564], ["F", "2i", 0.2901, 0.699, 0.1049], ["F", "2i", 0.3062, 0.0775, 0.8589]]}}, "notes_on_the_results": {"notes": ["The lowest orders that were compared lie within 1 meV per magnetic atom of each other, so in this method the crystal would order only below about 10 K, if at all, unless other pairs of spins couple more strongly.", "The crystal's relaxation moved far from the starting structure.", "Started from a learned potential's guess instead, DFT relaxes the crystal into another form, with space group P-1 and 15.34 Å³ per atom, which is 11 meV per atom lower, and which the energy above the hull doesn't count. That form is ferromagnetic, with moments of up to 0.48 μB within atomic spheres.", "Neighbours in that form: K has 11 F at 2.63 to 3.22 Å [1 more F at 3.59 Å]. Ta has 6 F (2 at 1.90, 2 at 1.91 and 2 at 1.92 Å) [TaF₆ octahedron]. F1 has 1 Ta at 1.90 Å and 2 K at 2.76 and 3.18 Å. F2 has 1 F at 2.00 Å and 4 K at 2.63 to 3.02 Å. F3 has 1 Ta at 1.91 Å and 2 K at 2.70 and 2.94 Å. F4 has 1 Ta at 1.92 Å and 3 K (1 at 2.86, 1 at 3.08 and 1 at 3.22 Å). The shortest K–Ta distance is 3.82 Å and K–K 3.88 Å.", "The other values and the later notes are of the crystal, and not of that form.", "The magnetic order is undecided, since the lowest states are too close to rank with confidence.", "The band gap is direct, at the zone-boundary point k = (0.5, 0, 0.5). Both edges of the gap belong to the minority spin. The valence bands are as high at the zone-boundary point k = (0, 0, 0.5), to within 0.01 eV. Here k is in the reciprocal axes of the conventional cell."]}, "run_times": {"relaxation_and_ground_state": ["The learned potential PET-MAD, first guess at the structure, which DFT may not use (11 atoms): 21 s on 4 vCPUs (AMD EPYC).", "r²SCAN single point, 13 runs (11 atoms): from 3 s (40 k-points, light settings) to 8 s (60 k-points, spin-polarised) on 4 vCPUs (AMD EPYC), summing to 69 s.", "r²SCAN single point, 24 runs (spin-polarised): from 6 s (22 atoms, 24 k-points, light settings) to 40 s (22 atoms, 140 k-points) on 16 vCPUs (Intel Xeon), summing to 5.6 min.", "r²SCAN relaxation, 5 runs (11 atoms, spin-polarised): from 7 s (32 k-points, 2 steps) to 24 s (60 k-points, 14 steps) on 16 vCPUs (Intel Xeon), summing to 74 s.", "r²SCAN single point, 2 runs (11 atoms, spin-polarised, light settings): 13 s (40 k-points) and 14 s (32 k-points) on 4 vCPUs (AMD EPYC).", "r²SCAN single point, 16 runs (spin-polarised, light settings): from 11 s (22 atoms, 20 k-points) to 49 s (22 atoms, 16 k-points) on 16 vCPUs (Intel Xeon), summing to 6.2 min.", "r²SCAN single point with band energies, 2 runs (11 atoms, 192 k-points, spin-polarised): 15 s (bands at 133 k-points) and 26 s (bands at 62 k-points) on 16 vCPUs.", "r²SCAN single point with band energies (11 atoms, 32 k-points, bands at 20 k-points, spin-polarised): 9 s on 4 vCPUs (AMD EPYC).", "r²SCAN+SOC single point with band energies (11 atoms, 32 k-points, bands at 20 k-points): 9 s on 16 vCPUs (AMD EPYC).", "Together these used 3.8 vCPU-hours."]}}